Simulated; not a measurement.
{"formula": "BaAg2Al", "space_group": "R-3m", "property": "relaxed structure and formation energy", "method": {"name": "r²SCAN", "program": "dft", "known_error": "On alloys and other crystals with few anions or none in our tests, it missed measured formation enthalpies by 0.05 eV per atom and volumes by 1.5% on average. Its competing phases and elements may have used any of our builds. Put on one zero, their energies agreed within 0.13 meV per atom in nine of ten, but about one magnetic run in fifty ended in another state."}, "notes": ["A learned potential took the relaxation's first steps, and DFT finished it. No distortion of lower symmetry was looked for, except any that an order of spins or orbitals brings, so the crystal may be unstable against one.", "The hull is built from a list of measured and predicted phases of these elements, in the same method. Most of those were relaxed by a learned potential and then loosely by DFT, which in a few left the potential's cell as it was.", "In our tests the cohesive energies of 22 transition metals missed by 0.4 eV per atom on average, and a compound carries its elements' errors in proportion.", "The states at the Fermi level are averaged over about 0.1 eV.", "The formation energy is relative to bcc Ba, fcc Ag and fcc Al.", "Our list of phases has no other structure of this formula, so none was compared."], "values": {"formation_energy_eV_per_atom": -0.256, "energy_above_hull_meV_per_atom": 43, "cohesive_energy_eV_per_atom": 3.1, "band_gap_eV": 0.0, "states_at_fermi_level_per_eV_per_atom": 0.5, "unenhanced_sommerfeld_coefficient_mJ_per_K2_per_mol_of_atoms": 1.18, "density_g_per_cm3": 5.87, "volume_Å3_per_atom": 26.9, "magnetic_order": "none", "dimensions_of_bonding": 3, "is_polar": false, "nearest_neighbours_Å": {"Ag–Al": 2.71, "Ba–Ag": 3.39}, "neighbours": {"Ba": "8 Ag (2 at 3.39 and 6 at 3.61 Å) and 6 Al at 3.95 Å", "Ag": "3 Al at 2.71 Å, 3 Ag at 2.83 Å and 4 Ba (1 at 3.39 and 3 at 3.61 Å)", "Al": "6 Ag at 2.71 Å and 6 Ba at 3.95 Å [icosahedron]"}, "lowest_mixture_of_other_formulas": [{"formula": "Ba2Ag5Al5", "space_group": "Amm2", "share_of_atoms": 0.525, "formation_energy_eV_per_atom": -0.306, "structure_is_from": "the Materials Project"}, {"formula": "BaAg2", "space_group": "P6/mmm", "share_of_atoms": 0.422, "formation_energy_eV_per_atom": -0.291, "structure_is_from": "the Materials Project"}, {"formula": "Ba7Al10", "space_group": "R-3m", "share_of_atoms": 0.053, "formation_energy_eV_per_atom": -0.299, "structure_is_from": "the Materials Project"}], "energy_above_that_mixture_meV_per_atom": 43}, "structure": {"cell": {"a": 4.62, "c": 17.464}, "sites": [["Ba", "3a", 0, 0, 0], ["Ag", "6c", 0, 0, 0.1939], ["Al", "3b", 0, 0, 0.5]], "relaxed_in": "r²SCAN", "before_relaxation": {"source": "a calculated one from the Alexandria database", "space_group": "R-3m", "cell": {"a": 4.651, "c": 17.581}, "sites": [["Ba", "3a", 0, 0, 0], ["Ag", "6c", 0, 0, 0.1958], ["Al", "3b", 0, 0, 0.5]]}}, "notes_on_the_results": {"notes": ["The BaAg₂ in the mixture lies 7 meV per atom below a measured form, which is in space group Imma (COD 2009180).", "No lower state came from starting with parallel spins."]}, "run_times": {"relaxation_and_ground_state": ["The learned potential PET-MAD, first guess at the structure, which DFT may not use (4 atoms): 10 s on 4 vCPUs (AMD EPYC).", "r²SCAN single point, 4 runs (4 atoms): from 6 s (320 k-points, light settings) to 9 s (320 k-points, spin-polarised, light settings) on 4 vCPUs (AMD EPYC), summing to 29 s.", "r²SCAN relaxation (4 atoms, 320 k-points, 5 steps): 11 s on 4 vCPUs (AMD EPYC).", "r²SCAN relaxation (4 atoms, 1,960 k-points, 5 steps): 13 s on 16 vCPUs (AMD EPYC).", "r²SCAN single point with band energies (4 atoms, 500 k-points, bands at 208 k-points): 12 s on 4 vCPUs (AMD EPYC).", "Together these used 7.6 vCPU-minutes."]}}